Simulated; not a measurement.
{"formula": "PtV2Te6", "space_group": "C2/m", "property": "band gap", "method": {"name": "HSE06, without phonons or spin–orbit coupling", "program": "dft", "known_error": "In our tests HSE06 left no gap in two magnets that are measured to have one of about 1 eV or more."}, "notes": ["The calculation keeps the crystal's symmetry, so it could miss a gap that needs orbitals or charges to order, or atoms to pair.", "The remaining notes are on the crystal's structure and ground state.", "r²SCAN+rVV10 can give a metal moments that are too large, or that the real one lacks, and can choose the wrong order."], "structure": {"cell": {"a": 13.852, "b": 3.867, "c": 9.032, "beta": 104.07}, "sites": [["Pt", "2a", 0, 0, 0], ["V", "4i", 0.3151, 0, 0.6381], ["Te", "4i", 0.0398, 0, 0.3079], ["Te", "4i", 0.3196, 0, 0.3468], ["Te", "4i", 0.3617, 0, 0.9526]], "relaxed_in": "r²SCAN+rVV10", "starting_structure": "a calculated one from the Alexandria database"}, "values": {"band_gap_eV": 0.0}, "ground_state": {"method": "r²SCAN+rVV10", "program": "dft", "energy_above_hull_meV_per_atom": 67, "band_gap_eV": 0.0, "band_gap_with_spin_orbit_eV": 0.0, "magnetic_order": "antiferromagnetic"}, "run_times": {"this_property": ["HSE06 single point with band energies, 2 runs (18 atoms, 40 k-points, bands at 9 k-points, spin-polarised): 2.5 to 2.8 min each on 32 vCPUs (AMD EPYC).", "PBEsol+U single point, 6 runs (18 atoms, 12 k-points, spin-polarised): 19 to 69 s each on 4 vCPUs (AMD EPYC), summing to 3.8 min.", "PBEsol+U search for the lowest filling of the orbitals (18 atoms, 12 k-points, spin-polarised, light settings): 49 s on 4 vCPUs (AMD EPYC).", "Together these used 3.1 vCPU-hours."]}}